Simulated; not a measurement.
{"material": "amorphous SiO₂/largely crystalline HfO₂ with an oxide layer of 75% Zr and 25% Pr", "family": "dipole layers between amorphous silica and largely crystalline hafnia", "design": {"dopant": "Pr", "codopant": "Zr", "share": 75}, "added_cations_1e14_per_cm2": {"Pr": 1.81, "Zr": 5.44}, "method": "Learned potentials made this structure. NEP89 quenched the two films, and PET-MAD relaxed them, and then, with every mass set to 25 u, melted the middle of the stack at 5000 K, held it at 3200 K for 4.5 ps, cooled it to 1400 K in 9 ps and then to 100 K, and relaxed it. r²SCAN in our DFT code at 500 eV (PAW, Γ point, dipole correction) then relaxed it for up to 12 steps, towards 0.12 eV/Å. Atoms tagged 0 stayed where the potentials put them, and those tagged 2 moved as one body. The undoped stacks' and crystalline oxides' values were calculated beforehand in our DFT code, with the same PAW files. A threshold shift is the vacuum step of a blank, which is the same stack with a layer of HfO₂, less this stack's. The learned potential is poor for open 4f shells, so it melted La in place of Pr, and only the DFT relaxation tells the two apart. There Pr is trivalent, with its 4f electrons held in the core, so their levels are left out of the gap.", "check_against_measurements": "This method missed its check: for six elements, differences between mean shifts were 0.32 V off, where 0.25 was allowed and predicting no change gives 0.44. That supports a large change's direction, and not its size. The other quantities are unchecked. No measured shift was compared for Pr. No measured shift was compared for Zr.", "limits": "There is no silicon channel, gate metal or fixed charge, and the layer was put at the interface by hand. The potentials have no explicit long-range electrostatics. PET-MAD's energies favour large dipoles more than r²SCAN's do, so it probably exaggerates differences between layers. The slab's free faces can set its gap. The melt's height is fixed by an assumed volume for each oxide, which the added thickness mostly repeats.", "note": "This is one small glass. Its step scatters from glass to glass by 0.6 to 1.2 V, depending on the layer, so only the mean of many is a prediction. A state's shares are as our DFT code divides it among the atoms, and another division would give other shares.", "caution": "Some of these results are doubtful; see the notes after them.", "zero_of_the_shifts": "The blank only adds HfO₂ to HfO₂, which should shift nothing, yet its vacuum step lies 0.26 ± 0.05 V from that of the stack with no layer, for an unknown cause. So the zero of these shifts is unsure by about that much, and those from the blank were mostly more negative than the measured ones.", "threshold_shift_of_all_cells_V": {"mean": -0.261, "standard_error": 0.068, "cells": 128, "mean_from_the_stack_with_no_layer": 0.004}, "r2SCAN": {"vacuum_step_hafnia_less_silica_eV": -1.872, "slab_gap_eV": 4.068, "highest_filled_state_shares": {"Si": 0.03, "O": 0.96, "Hf": 0.0, "Zr": 0.0, "Pr": 0.01}, "lowest_empty_state_shares": {"Si": 0.0, "O": 0.4, "Hf": 0.48, "Zr": 0.12, "Pr": 0.0}, "threshold_shift_V": 0.605, "largest_force_left_eV_per_angstrom": 0.208, "dopants": {"Pr": {"effective_coordination_number": 4.66, "oxygen_bond_angstrom": 2.333, "share_of_its_oxygens_on_Si": 0.78, "share_of_its_oxygens_on_Hf": 0.33}, "Zr": {"effective_coordination_number": 5.11, "oxygen_bond_angstrom": 2.07, "share_of_its_oxygens_on_Si": 0.44, "share_of_its_oxygens_on_Hf": 0.48}}, "Si_O_Si_bridges": 40, "oxygens_on_one_Si": 16, "O_O_bonds": 0}, "structure_from_the_learned_potentials": {"cell_angstrom": [10.5, 10.5, 29.0], "elements": "Si O Si O O O O O O Si O O Si O O O Si O O O Si O O O Si O O O O O Si O Si Si Si Si Si Si O O O O O Si Si O O O Si O O Si O Si Si O O Si O Si O O O O Si O O O O O Si O O O O Hf O O O O Hf O O Hf O Hf Hf O O O O O Hf O Hf O Hf O Hf Hf Hf O Hf O Hf O Hf O Hf O O Hf O O Hf O Hf O O O O O O Hf Hf Hf Hf O O O O Hf O O O O O O O O O Hf O O O Zr O O O Zr O Zr Pr O Pr O Zr O O O Zr O O O O Zr O", "tags": "11010110011110111000000011111010111100011100100100101001100110111001000112222112122212121111211211121212221122211211221112111221122222221111221211111111111111111111111", "positions_angstrom": [[5.142, 3.106, 13.914], [8.261, 2.81, 15.824], [9.562, 9.841, 6.452], [7.678, 0.316, 15.675], [8.583, 8.67, 5.844], [1.792, 0.842, 14.742], [2.962, 10.381, 12.534], [3.155, 3.699, 8.007], [9.185, 4.072, 5.748], [1.866, 3.3, 11.199], [8.554, 3.806, 11.786], [2.336, 0.195, 10.021], [7.781, 8.21, 9.677], [2.905, 9.26, 7.74], [4.124, 8.791, 10.044], [5.577, 3.574, 9.636], [2.736, 9.191, 9.376], [1.441, 1.63, 7.443], [7.373, 2.01, 5.927], [2.531, 6.176, 7.457], [7.741, 3.559, 6.378], [5.068, 5.57, 7.737], [2.299, 7.861, 5.517], [6.284, 1.317, 8.198], [7.532, 2.605, 11.982], [1.309, 2.991, 9.724], [9.411, 8.269, 9.951], [3.488, 3.435, 11.261], [7.109, 9.487, 10.346], [8.574, 0.166, 7.469], [6.654, 6.481, 11.908], [7.752, 3.458, 8.034], [2.751, 10.178, 14.186], [6.769, 2.615, 9.089], [4.637, 4.428, 10.663], [7.676, 1.731, 14.803], [7.122, 0.737, 6.942], [2.515, 6.272, 5.84], [0.587, 4.054, 7.463], [1.512, 8.221, 9.923], [5.981, 2.852, 12.489], [3.682, 5.5, 9.863], [2.121, 0.061, 5.539], [1.067, 1.28, 5.874], [8.598, 9.502, 16.122], [4.037, 5.784, 5.363], [10.129, 0.573, 5.54], [0.076, 7.331, 12.193], [3.575, 5.255, 8.292], [0.416, 9.106, 6.964], [5.526, 5.312, 11.665], [7.108, 8.424, 6.543], [0.451, 9.86, 11.66], [5.492, 5.781, 6.177], [1.964, 9.177, 6.414], [7.261, 6.859, 10.45], [5.906, 7.703, 12.697], [1.657, 3.068, 8.179], [7.347, 8.009, 8.103], [1.745, 0.354, 11.527], [7.828, 6.032, 12.936], [6.373, 9.893, 6.384], [1.082, 4.524, 11.847], [1.449, 1.903, 12.002], [0.216, 8.384, 10.906], [0.985, 2.749, 5.165], [1.237, 5.369, 5.292], [7.392, 1.97, 10.477], [6.233, 7.219, 5.911], [6.572, 4.59, 5.851], [0.334, 4.105, 5.862], [9.35, 9.495, 17.599], [0.538, 1.511, 20.18], [2.4, 8.162, 22.015], [0.637, 3.229, 23.83], [4.149, 7.048, 22.301], [5.894, 5.642, 21.816], [2.309, 1.739, 18.432], [7.915, 5.564, 16.132], [7.653, 0.422, 23.766], [5.826, 0.174, 19.668], [4.145, 3.233, 23.828], [0.643, 0.42, 23.772], [4.142, 1.798, 22.303], [5.919, 4.035, 18.151], [0.649, 7.046, 22.308], [9.44, 5.475, 19.709], [7.641, 3.231, 23.826], [7.708, 4.266, 19.949], [10.235, 3.583, 14.019], [7.69, 6.763, 20.16], [3.625, 2.641, 13.855], [9.391, 4.381, 23.403], [4.137, 7.118, 16.422], [5.91, 5.409, 19.717], [2.387, 0.385, 21.818], [9.363, 0.249, 19.669], [2.381, 6.811, 18.362], [7.662, 2.907, 18.471], [2.391, 4.38, 23.403], [2.36, 0.157, 19.673], [5.893, 2.913, 22.008], [9.464, 4.458, 15.832], [4.141, 5.672, 23.769], [0.639, 1.795, 22.301], [4.155, 8.481, 23.83], [7.673, 7.943, 18.383], [0.736, 4.27, 19.727], [5.894, 4.382, 23.397], [7.648, 8.481, 23.827], [5.899, 8.165, 22.006], [4.117, 8.069, 18.403], [10.048, 5.992, 14.493], [9.392, 5.641, 21.822], [2.501, 5.364, 19.769], [9.41, 6.929, 18.268], [9.402, 9.634, 23.399], [9.402, 8.163, 22.014], [4.174, 4.241, 20.029], [4.243, 1.544, 20.06], [7.602, 9.526, 19.624], [0.654, 8.478, 23.835], [7.463, 8.375, 16.353], [4.195, 2.852, 18.388], [0.588, 2.784, 18.363], [7.644, 1.797, 22.297], [5.902, 9.63, 23.398], [9.353, 4.18, 17.997], [4.142, 9.505, 19.962], [5.896, 0.388, 21.816], [7.64, 5.674, 23.775], [7.649, 7.048, 22.302], [4.145, 0.422, 23.771], [2.39, 2.909, 22.018], [9.397, 0.388, 21.811], [2.385, 5.637, 21.82], [0.509, 9.532, 19.722], [0.743, 3.27, 16.398], [0.633, 6.798, 20.144], [0.972, 7.228, 16.302], [0.643, 5.67, 23.78], [2.4, 9.631, 23.403], [7.632, 1.565, 20.136], [9.391, 2.916, 22.009], [8.097, 1.637, 13.24], [0.352, 7.829, 14.33], [6.107, 1.512, 18.09], [2.102, 8.695, 14.251], [4.031, 1.906, 16.6], [2.605, 5.899, 16.372], [2.423, 9.314, 18.08], [9.797, 5.106, 12.645], [6.252, 6.532, 15.073], [4.169, 6.787, 20.127], [5.349, 9.677, 11.617], [2.845, 4.38, 17.852], [5.242, 0.507, 16.269], [5.948, 6.923, 18.306], [5.428, 4.499, 14.605], [6.032, 1.906, 14.803], [0.716, 8.034, 18.324], [5.43, 9.588, 17.8], [2.316, 4.831, 14.8], [4.262, 10.08, 14.79], [9.376, 1.642, 18.216], [1.668, 2.901, 14.533], [9.589, 9.209, 14.91]]}, "structure_after_r2SCAN": {"cell_angstrom": [10.5, 10.5, 29.0], "elements": "Si O Si O O O O O O Si O O Si O O O Si O O O Si O O O Si O O O O O Si O Si Si Si Si Si Si O O O O O Si Si O O O Si O O Si O Si Si O O Si O Si O O O O Si O O O O O Si O O O O Hf O O O O Hf O O Hf O Hf Hf O O O O O Hf O Hf O Hf O Hf Hf Hf O Hf O Hf O Hf O Hf O O Hf O O Hf O Hf O O O O O O Hf Hf Hf Hf O O O O Hf O O O O O O O O O Hf O O O Zr O O O Zr O Zr Pr O Pr O Zr O O O Zr O O O O Zr O", "tags": "11010110011110111000000011111010111100011100100100101001100110111001000112222112122212121111211211121212221122211211221112111221122222221111221211111111111111111111111", "positions_angstrom": [[5.263, 2.962, 14.052], [8.646, 2.387, 15.805], [9.562, 9.841, 6.452], [7.88, -0.045, 15.336], [8.583, 8.67, 5.844], [2.019, 0.509, 14.641], [3.076, 10.289, 12.352], [3.155, 3.699, 8.007], [9.185, 4.072, 5.748], [1.949, 3.232, 11.154], [8.714, 3.665, 11.654], [2.312, 0.163, 9.928], [7.827, 8.185, 9.662], [2.905, 9.26, 7.74], [4.151, 8.76, 10.03], [5.574, 3.583, 9.591], [2.77, 9.153, 9.356], [1.441, 1.63, 7.443], [7.373, 2.01, 5.927], [2.531, 6.176, 7.457], [7.741, 3.559, 6.378], [5.068, 5.57, 7.737], [2.299, 7.861, 5.517], [6.284, 1.317, 8.198], [7.62, 2.561, 11.968], [1.324, 2.918, 9.72], [9.458, 8.214, 9.92], [3.566, 3.346, 11.243], [7.186, 9.44, 10.39], [8.574, 0.166, 7.469], [6.736, 6.384, 11.822], [7.752, 3.458, 8.034], [3.018, 9.944, 13.986], [6.762, 2.611, 9.078], [4.646, 4.407, 10.634], [7.904, 1.506, 14.704], [7.122, 0.737, 6.942], [2.515, 6.272, 5.84], [0.587, 4.054, 7.463], [1.563, 8.157, 9.877], [6.21, 3.026, 12.686], [3.662, 5.472, 9.871], [2.121, 0.061, 5.539], [1.067, 1.28, 5.874], [8.888, 9.203, 15.837], [4.037, 5.784, 5.363], [10.129, 0.573, 5.54], [0.193, 7.2, 12.096], [3.575, 5.255, 8.292], [0.416, 9.106, 6.964], [5.544, 5.276, 11.636], [7.108, 8.424, 6.543], [0.515, 9.774, 11.636], [5.492, 5.781, 6.177], [1.964, 9.177, 6.414], [7.311, 6.792, 10.376], [6.054, 7.571, 12.704], [1.657, 3.068, 8.179], [7.347, 8.009, 8.103], [1.793, 0.268, 11.449], [7.898, 5.843, 12.819], [6.373, 9.893, 6.384], [1.212, 4.48, 11.789], [1.55, 1.825, 11.991], [0.273, 8.303, 10.858], [0.985, 2.749, 5.165], [1.237, 5.369, 5.292], [7.3, 1.951, 10.491], [6.233, 7.219, 5.911], [6.572, 4.59, 5.851], [0.334, 4.105, 5.862], [9.492, 9.245, 17.362], [0.927, 1.109, 19.917], [2.817, 7.783, 21.72], [1.054, 2.849, 23.536], [4.566, 6.669, 22.007], [6.311, 5.262, 21.521], [2.7, 1.38, 18.259], [8.08, 4.964, 15.881], [8.07, 0.042, 23.472], [6.259, -0.201, 19.395], [4.562, 2.853, 23.534], [1.06, 0.04, 23.478], [4.56, 1.418, 22.009], [6.293, 3.626, 17.889], [1.066, 6.666, 22.014], [9.84, 5.134, 19.411], [8.058, 2.852, 23.531], [8.119, 3.909, 19.627], [10.34, 3.371, 13.846], [8.109, 6.406, 19.859], [3.835, 2.312, 13.805], [9.808, 4.002, 23.109], [4.54, 6.896, 16.112], [6.325, 5.009, 19.42], [2.804, 0.006, 21.524], [9.747, -0.132, 19.379], [2.859, 6.359, 18.02], [8.066, 2.532, 18.131], [2.808, 4.001, 23.109], [2.745, -0.253, 19.391], [6.31, 2.534, 21.714], [9.805, 4.192, 15.659], [4.558, 5.293, 23.475], [1.056, 1.416, 22.007], [4.572, 8.101, 23.535], [8.056, 7.627, 18.116], [1.152, 3.906, 19.479], [6.311, 4.003, 23.103], [8.065, 8.102, 23.533], [6.316, 7.786, 21.712], [4.551, 7.67, 18.121], [10.172, 5.83, 14.382], [9.809, 5.262, 21.528], [2.918, 4.958, 19.475], [9.804, 6.604, 17.945], [9.819, 9.254, 23.104], [9.819, 7.784, 21.72], [4.575, 3.852, 19.756], [4.689, 1.171, 19.799], [7.995, 9.123, 19.464], [1.07, 8.099, 23.541], [7.872, 7.952, 15.996], [4.607, 2.424, 18.13], [0.988, 2.41, 18.124], [8.061, 1.418, 22.003], [6.319, 9.251, 23.104], [9.795, 3.857, 17.764], [4.557, 9.139, 19.659], [6.313, 0.009, 21.521], [8.057, 5.294, 23.481], [8.066, 6.669, 22.008], [4.562, 0.042, 23.477], [2.807, 2.53, 21.724], [9.814, 0.009, 21.517], [2.802, 5.258, 21.525], [0.897, 9.154, 19.332], [1.036, 2.798, 16.15], [1.08, 6.431, 19.824], [1.45, 6.837, 16.034], [1.06, 5.291, 23.486], [2.817, 9.251, 23.109], [8.021, 1.199, 19.837], [9.808, 2.536, 21.715], [8.204, 1.49, 13.114], [0.732, 7.55, 14.192], [6.522, 1.109, 17.783], [2.482, 8.42, 13.991], [4.314, 1.292, 16.466], [3.189, 5.415, 16.026], [2.863, 8.903, 17.79], [9.902, 4.976, 12.54], [6.554, 6.258, 14.91], [4.586, 6.407, 19.842], [5.398, 9.512, 11.678], [3.25, 3.937, 17.542], [5.615, 0.048, 16.019], [6.372, 6.508, 17.994], [5.133, 4.33, 14.914], [6.28, 1.809, 14.854], [1.2, 7.587, 18.001], [5.96, 9.141, 17.548], [2.346, 4.514, 14.559], [4.618, 9.882, 14.374], [9.793, 1.296, 17.978], [1.821, 2.552, 14.297], [10.032, 9.008, 14.745]]}, "notes_on_the_results": {"known_limit": "Where our DFT code holds a lanthanide's 4f shell in the core, it uses pslibrary's PAW files with an added f projector. That projector was set by agreement with VASP, so a repeat in VASP isn't wholly independent. "}, "run_times": ["melt and quench of 2 cells with the learned potential PET-MAD, 64 runs (167 atoms): 2,138 to 7,939 s each on 4 vCPUs (AMD EPYC, Intel Xeon).", "r²SCAN relaxation in our DFT code, 128 runs (167 atoms): 136 to 1,283 s each on 16 vCPUs (AMD EPYC, Intel Xeon).", "HSE06 single point in our DFT code, 4 runs (167 atoms): 531 to 1,352 s each on 16 vCPUs (AMD EPYC, Intel Xeon)."]}